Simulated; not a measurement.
{"formula": "Ga14AlSn", "space_group": "P4/mmm", "property": "Bader charges", "method": {"name": "r²SCAN, with Bader's analysis of the density", "program": "our DFT code", "known_error": "In our tests on over 100 crystals, our DFT code's and VASP's mean charges of an element differed by 0.01 e in the median, and by about 0.3 e at most, in perchlorates, where our DFT code's match a calculation with all the electrons."}, "notes": ["Sites are numbered by element in the order of the structure's list, and are given only where an element's atoms differ by 0.05 e or more.", "A Bader charge is not an oxidation state: in a salt it's usually smaller, and in an alloy it also counts how the atoms share the space.", "Our own script averages the atoms' charges, and gives any maximum of the density on a bond between two like atoms of a non-metal or metalloid to those atoms.", "Electrons between the atoms, as in an electride, count as an atom's unless the density has a maximum there.", "The values leave out spin–orbit coupling.", "The remaining notes are on the crystal's structure and ground state.", "r²SCAN puts grey tin, the reference for Sn, about 0.1 eV per atom too far below white tin, the metal (against the real difference in Mehl et al., arXiv:2010.07168). So a metal's formation energy can be about 0.1 eV too high for each Sn atom, as our fit to measured intermetallics also finds, with a wide scatter. That changes its energy above the hull only where elemental Sn is a competing phase."], "structure": {"cell": {"a": 5.752, "c": 8.899}, "sites": [["Ga", "1a", 0, 0, 0], ["Ga", "1c", 0.5, 0.5, 0], ["Ga", "2e", 0, 0.5, 0.5], ["Ga", "2f", 0, 0.5, 0], ["Ga", "8r", 0.2441, 0.2441, 0.2441], ["Al", "1b", 0, 0, 0.5], ["Sn", "1d", 0.5, 0.5, 0.5]], "relaxed_in": "r²SCAN", "starting_structure": "a calculated one from the Alexandria database"}, "values": {"mean_charges_e": {"Ga": -0.04, "Al": 0.57, "Sn": 0.05}, "charges_of_unlike_sites_e": {"Ga1": -0.01, "Ga2": 0.01, "Ga3": -0.16, "Ga4": 0.0, "Ga5": -0.04}, "mean_basin_volumes_Å3": {"Ga": 18.3, "Al": 15.8, "Sn": 22.3}}, "ground_state": {"method": "r²SCAN", "program": "our DFT code", "energy_above_hull_meV_per_atom": 161, "magnetic_order": "none"}, "run_times": {"this_property": ["Our DFT code, r²SCAN single point with Bader charges (16 atoms, 720 k-points): 11 s on 16 vCPUs (AMD EPYC)."]}}